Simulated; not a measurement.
{"formula": "CdVF6", "space_group": "P-1", "property": "a calculation that gave no result", "of": {"calculation": "magnetocrystalline anisotropy", "settings": {"functional": "r2SCAN", "self-consistent": false}}, "method": {"name": "magnetocrystalline anisotropy, for the crystal as relaxed in r²SCAN+U (U = 1 eV on V)", "program": "dft"}, "notes": ["The remaining notes are on the crystal's structure and ground state.", "The crystal's structure is within 0.1 Å of space group R-3.", "In our tests on five chlorides and bromides, the gap in r²SCAN with a U was up to 1.5 eV too narrow. We have tested no fluoride, whose gap may be several eV too narrow.", "r²SCAN+U can choose the wrong magnetic order, or give one to a crystal that really has none.", "A U can give moments to a compound with one d electron that really has none, as it does the metal SrVO₃, and VO₂, whose ions really pair.", "With a U, an order of the d orbitals can distort a crystal far more than it really does."], "caution": "The crystal's structure or ground state is in some doubt; see the notes after the results.", "structure": {"cell": {"a": 5.131, "b": 5.152, "c": 5.615, "alpha": 62.72, "beta": 63.32, "gamma": 60.47}, "sites": [["Cd", "1a", 0, 0, 0], ["V", "1h", 0.5, 0.5, 0.5], ["F", "2i", 0.139, 0.417, 0.7216], ["F", "2i", 0.2793, 0.8667, 0.2703], ["F", "2i", 0.4103, 0.7157, 0.7288]], "relaxed_in": "r²SCAN+U (U = 1 eV on V)", "starting_structure": "a calculated one, made by putting other elements into a structure from the Materials Project or the Crystallography Open Database and relaxing it with the learned potential PET-OMat"}, "ground_state": {"method": "r²SCAN+U", "program": "dft", "energy_above_hull_meV_per_atom": 0, "magnetic_order": "ferromagnetic", "kind_of_order_is_decided_in_this_method": false}, "notes_on_the_results": {"notes": ["The anisotropy is not settled, since second variation couldn't be solved, and self-consistent runs alone aren't made for an order of so low a symmetry. The finest k-mesh has 180 points, with a smearing of 0.05 eV.", "The remaining notes are on the crystal's structure and ground state.", "The crystal's relaxation began in space group R-3 with 8 atoms in the primitive cell, and didn't keep that symmetry.", "The magnetic order is undecided, since the lowest states are too close to rank with confidence.", "The gap depends on the order: in r²SCAN+U and on the same k-points, another state, with opposed spins and no net moment, has a gap that is 0.12 eV wider."]}, "run_times": {"this_calculation": ["r²SCAN single point with force-theorem magnetic anisotropy, stopped by an error (8 atoms, 100 k-points, spin-polarised): 21 s on 16 vCPUs (Intel Xeon).", "r²SCAN single point, 2 runs (8 atoms, spin-polarised): 35 s (100 k-points) and 63 s (180 k-points) on 4 vCPUs (Intel Xeon).", "pymatgen, Ewald sums of magnetic dipoles: 1 s on 4 vCPUs (AMD EPYC).", "Together these used 12 vCPU-minutes."]}}